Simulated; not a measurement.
{"series": "Substitutes for Sb, and its vacancy, at the 30° Shockley partial (Ga core) in GaSb", "what_changes": "the defect", "about": "These values are gathered from the members' own records, and the series may have further members that aren't given here. A pair of members is compared in the methods that have both. The methods disagree on it if two put it in opposite orders, each by more than any stated margin, and it's otherwise too close to tell if one is within that margin. Signs are counted likewise. A percentage is null where the mean size is within the margin. Agreement between methods doesn't show that they're right.", "quantities": [{"quantity": "the binding energy at the best place found, with the Fermi level at mid-gap unless a note says otherwise, in eV (positive for attraction)", "methods_and_checks": ["Plane-wave PAW DFT, on periodic arrays of dislocations 1 to 4 nm apart. r²SCAN relaxed the structures, and the other methods are single points. This kind of calculation missed its small check against measurements. In Si, r²SCAN binds neutral O 44% and neutral B 90% more strongly than measured, and neutral Au 53% more weakly, though measurements average over sites. A weaker check of sites, mostly against images of nitride alloys, passed with 9 of 10: in eight cases in GaN, AlN and diamond (four from one experiment) r²SCAN puts the solute on the observed side of the core, as its size alone would, and in GaN it picks the dislocation that gathers more Al, but not the one that gathers more Mg. Binding energies in other hosts, and the charge levels, are unchecked."], "members": [{"member": "vacancy", "note": "Its charge is −1 at the core and −3 in the perfect crystal. Its record lists doubts.", "r²SCAN": 1.02, "HSE06": 1.16, "dielectric-dependent r²SCAN hybrid": 1.07}, {"member": "C", "note": "Its charge is −1 at the core and −1 in the perfect crystal. Its record lists doubts.", "r²SCAN": 0.29, "HSE06": 0.3, "dielectric-dependent r²SCAN hybrid": 0.3}, {"member": "N", "note": "Its record lists doubts.", "r²SCAN": 0.47, "HSE06": 0.49, "dielectric-dependent r²SCAN hybrid": 0.48}, {"member": "O", "note": "Its charge is +1 at the core and −1 in the perfect crystal. Its record lists doubts.", "r²SCAN": 0.95, "HSE06": 1.08, "dielectric-dependent r²SCAN hybrid": 1.02}, {"member": "Si", "note": "Its charge is −1 at the core and −1 in the perfect crystal. Its record lists doubts.", "r²SCAN": -0.01, "HSE06": -0.02, "dielectric-dependent r²SCAN hybrid": -0.01}, {"member": "P", "note": "Its record lists doubts.", "r²SCAN": 0.2, "HSE06": 0.2, "dielectric-dependent r²SCAN hybrid": 0.2}, {"member": "S", "note": "Its charge is +1 at the core and +1 in the perfect crystal. Its record lists doubts.", "r²SCAN": 0.47, "HSE06": 0.5, "dielectric-dependent r²SCAN hybrid": 0.49}, {"member": "Ga", "note": "Its charge is 0 at the core and −2 in the perfect crystal. Its record lists doubts.", "r²SCAN": 0.02, "HSE06": 0.03, "dielectric-dependent r²SCAN hybrid": -0.03}, {"member": "Ge", "note": "Its charge is −1 at the core and −1 in the perfect crystal. Its record lists doubts.", "r²SCAN": -0.04, "HSE06": -0.05, "dielectric-dependent r²SCAN hybrid": -0.04}, {"member": "Se", "note": "Its charge is +1 at the core and +1 in the perfect crystal. Its record lists doubts.", "r²SCAN": 0.4, "HSE06": 0.42, "dielectric-dependent r²SCAN hybrid": 0.41}, {"member": "In", "note": "Its charge is 0 at the core and −2 in the perfect crystal. The guest has left its site and is bonded to Sb, as when it changes places with a neighbour, both at the core and in the perfect crystal. Its record lists doubts.", "r²SCAN": 0.34, "HSE06": 0.44, "dielectric-dependent r²SCAN hybrid": 0.33}, {"member": "Te", "note": "Its charge is +1 at the core and +1 in the perfect crystal. Its record lists doubts.", "r²SCAN": 0.3, "HSE06": 0.3, "dielectric-dependent r²SCAN hybrid": 0.31}, {"member": "Bi", "note": "Its record lists doubts.", "r²SCAN": 0.1, "HSE06": 0.1, "dielectric-dependent r²SCAN hybrid": 0.1}], "agreement": {"margin": 0.03, "all methods": {"on_each_member's_sign": {"agree": 11, "disagree": 0, "too_close_to_tell": 2}, "on_each_pair's_order": {"agree": 70, "disagree": 0, "too_close_to_tell": 8}}, "HSE06 against r²SCAN": {"on_each_member's_sign": {"agree": 11, "disagree": 0, "too_close_to_tell": 2}, "on_each_pair's_order": {"agree": 73, "disagree": 0, "too_close_to_tell": 5}, "mean_difference": 0.0338, "mean_absolute_difference_as_percent_of_the_mean_size": 10.4, "mean_absolute_difference_in_changes_between_members_as_percent_of_their_mean_size": 14.7}, "dielectric-dependent r²SCAN hybrid against r²SCAN": {"on_each_member's_sign": {"agree": 11, "disagree": 0, "too_close_to_tell": 2}, "on_each_pair's_order": {"agree": 71, "disagree": 0, "too_close_to_tell": 7}, "mean_difference": 0.00923, "mean_absolute_difference_as_percent_of_the_mean_size": 5.2, "mean_absolute_difference_in_changes_between_members_as_percent_of_their_mean_size": 8.0}}}]}